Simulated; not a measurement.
{"formula": "HfNb2Te4Se2", "space_group": "P3m1", "property": "electric field gradients and quadrupole couplings", "method": {"name": "r²SCAN+rVV10", "program": "dft", "known_error": "In our tests on 74 crystals, none a known magnet or with a U, 83 quadrupole couplings lay typically 10% from the measured ones, but small ones can be far off, and in four salts with nearly degenerate d orbitals Fe's Mössbauer splittings were mostly 1.6 to 3 times too large."}, "notes": ["The gradients are for atoms at rest. Vzz is the tensor's principal value of largest size. A coupling is the size of eQVzz/h, for the isotope's tabulated quadrupole moment Q (Stone, IAEA, INDC(NDS)-0833, 2021). A site's number counts its element's sites in the structure's order.", "Spin–orbit coupling is left out, which can move the gradients at and beside Hf and Te. In our tests it moved some heavy elements' by next to nothing, and Bi's in Bi₂Se₃ by over half.", "The gradients are those of the magnetic state, whose order, uneven filling of the orbitals or slight distortion can give a site a gradient or an asymmetry that the structure's symmetry forbids. Where it makes a site's atoms differ, the largest is given. An NQR line leaves out the hyperfine field of that order, which would split it.", "The remaining notes are on the crystal's structure and ground state.", "r²SCAN+rVV10 can give a metal moments that are too large, or that the real one lacks, and can choose the wrong order."], "caution": "The crystal's structure or ground state is in some doubt; see the notes after the results.", "values": {"sites": {"Hf": {"Vzz_1e21_V_per_m2": -19.6, "asymmetry": 0.0, "isotope": "177Hf", "quadrupole_coupling_size_MHz": 1594, "highest_NQR_line_MHz": 342}, "Nb1": {"Vzz_1e21_V_per_m2": -8.25, "asymmetry": 0.0, "Vzz_axis": "along c", "isotope": "93Nb", "quadrupole_coupling_size_MHz": 63.8, "highest_NQR_line_MHz": 10.6}, "Nb2": {"Vzz_1e21_V_per_m2": -8.29, "asymmetry": 0.0, "Vzz_axis": "along c", "isotope": "93Nb", "quadrupole_coupling_size_MHz": 64.1, "highest_NQR_line_MHz": 10.7}, "Te1": {"Vzz_1e21_V_per_m2": -11.5, "asymmetry": 0.0}, "Te2": {"Vzz_1e21_V_per_m2": -13.7, "asymmetry": 0.0}, "Te3": {"Vzz_1e21_V_per_m2": -14.0, "asymmetry": 0.0}, "Te4": {"Vzz_1e21_V_per_m2": -11.5, "asymmetry": 0.0}, "Se1": {"Vzz_1e21_V_per_m2": -7.1, "asymmetry": 0.0}, "Se2": {"Vzz_1e21_V_per_m2": -7.37, "asymmetry": 0.0}}}, "structure": {"cell": {"a": 3.682, "c": 21.294}, "sites": [["Hf", "1a", 0, 0, 0], ["Nb", "1a", 0, 0, 0.3485], ["Nb", "1b", "1/3", "2/3", 0.6799], ["Te", "1a", 0, 0, 0.5939], ["Te", "1a", 0, 0, 0.7661], ["Te", "1b", "1/3", "2/3", 0.2622], ["Te", "1b", "1/3", "2/3", 0.4345], ["Se", "1b", "1/3", "2/3", 0.0778], ["Se", "1b", "1/3", "2/3", 0.9219]], "relaxed_in": "r²SCAN+rVV10", "starting_structure": "a calculated one from the Alexandria database"}, "ground_state": {"method": "r²SCAN+rVV10", "program": "dft", "energy_above_hull_meV_per_atom": 79, "magnetic_order": "ferromagnetic", "kind_of_order_is_decided_in_this_method": false}, "notes_on_the_results": {"notes": ["By Löwdin's projections, Nb1's d orbitals hold 4.27 electrons, and dxy + dx²−y² − (dxz + dyz)/2 − dz² is −0.09, with z along the axis of Vzz; Nb2's d orbitals hold 4.27 electrons, and dxy + dx²−y² − (dxz + dyz)/2 − dz² is −0.09, with z along the axis of Vzz. These counts move charge from anions to cations, so they compare only between sites with like neighbours, and to about 0.03 electron. A positive imbalance makes Vzz more positive, but uneven p orbitals, which aren't counted, often outweigh it.", "At Hf, Te1, Te2, Te3, Te4, Se1 and Se2, a coarser mesh of k-points may change the gradient by up to a quarter, or by 0.04 × 10²¹ V/m² where it is small.", "The remaining notes are on the crystal's structure and ground state.", "The magnetic order is undecided, since the lowest states are too close to rank with confidence."]}, "run_times": {"this_property": ["r²SCAN+rVV10 single point with electric field gradients, 2 runs (9 atoms, spin-polarised): 76 s (867 k-points) and 2.0 min (1,936 k-points) on 16 vCPUs (AMD EPYC).", "r²SCAN+rVV10 single point (9 atoms, 450 k-points, spin-polarised): 53 s on 16 vCPUs (AMD EPYC).", "Together these used 67 vCPU-minutes."]}}